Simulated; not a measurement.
{"formula": "Na2Ni3O5", "space_group": "P-1", "property": "orbital make-up of the electronic states", "method": {"name": "r²SCAN+U (U = 2.4 eV on Ni), with Löwdin's projections of the states", "program": "our DFT code", "known_error": "In our tests on eleven compounds of Cr to Ni, VASP's U, which acts on other orbitals than our DFT code's, gave the d states 1 to 9 points more of the valence edge, in one made the lowest empty state another band's, and moved the d states' centre up by up to 0.4 eV and the anion's p down by up to 0.6 in the five where those were compared, while another choice of orbitals often changes a share by 10 to 60% of itself."}, "notes": ["Our DFT code projects the states on free atoms' orbitals, made orthogonal by Löwdin's method, and our own script averages over energy, so counts and shares are approximate.", "A shell's centre is the mean energy of the middle 80% of its filled states, over all its element's atoms, and its marks are the means around their 10% and 90% points. Its count includes its share of the bonds, so a formally empty shell has one too.", "What a shell has below the lowest energy that is counted, as in the 2s bands of N, O and F, is left out, so its count can be short.", "Energies are from the valence-band top, and states are counted down to −12 eV. A shell may have gaps between its marks, so its centre is a mean and needn't be a level. Weight in a distant band can pull a mark far out, and the centre too.", "The U lowers the filled states of the shell that it acts on and raises the empty ones, so these figures depend on its size.", "The shares of the highest filled and the lowest empty state are means over any states that are degenerate with them. Those within 0.3 eV can differ, since a flatter band nearby can outweigh that state.", "The rest of the states lies in shells that aren't named, such as most elements' outer s, or in no orbital, as between the atoms. Most metals' empty p shells aren't projected on, so their neighbours' counts and shares take in part of that weight.", "The remaining notes are on the crystal's structure and ground state.", "In our tests on oxides of divalent Mn or Ni, the gap in r²SCAN with a U was mostly too narrow, by up to 1.8 eV.", "r²SCAN+U can choose the wrong magnetic order, or give one to a crystal that really has none."], "caution": "The crystal's structure or ground state is in some doubt; see the notes after the results.", "structure": {"cell": {"a": 5.122, "b": 6.047, "c": 6.863, "alpha": 104.85, "beta": 98.79, "gamma": 106.1}, "sites": [["Na", "2i", 0.2074, 0.4042, 0.4087], ["Na", "2i", 0.3991, 0.8006, 0.7955], ["Ni", "1a", 0, 0, 0], ["Ni", "1c", 0, 0.5, 0], ["Ni", "2i", 0.2035, 0.9004, 0.3944], ["Ni", "2i", 0.3988, 0.297, 0.8054], ["O", "2i", 0.0699, 0.4179, 0.7288], ["O", "2i", 0.0765, 0.975, 0.6986], ["O", "2i", 0.2664, 0.8156, 0.0917], ["O", "2i", 0.2761, 0.3658, 0.0812], ["O", "2i", 0.4943, 0.2092, 0.5186]], "relaxed_in": "r²SCAN+U (U = 2.4 eV on Ni)", "starting_structure": "a calculated one from the Materials Project"}, "values": {"filled_shells": {"Ni 3d": {"electrons_per_atom": 8.1, "centre_eV": -3.17, "lower_mark_eV": -5.5, "upper_mark_eV": -1.1}, "O 2p": {"electrons_per_atom": 5.1, "centre_eV": -3.07, "lower_mark_eV": -5.6, "upper_mark_eV": -0.8}}, "shares_within_0.3_eV_of_the_valence_band_top_percent": {"O 2p": 69, "Ni 3d": 29, "the rest": 2}, "shares_within_0.3_eV_of_the_conduction_band_bottom_percent": {"O 2p": 54, "Ni 3d": 41, "the rest": 5}, "shares_of_the_highest_filled_state_percent": {"O 2p": 71, "Ni 3d": 27, "the rest": 2}, "shares_of_the_lowest_empty_state_percent": {"O 2p": 49, "Ni 3d": 43, "the rest": 8}}, "ground_state": {"method": "r²SCAN+U", "program": "our DFT code", "energy_above_hull_meV_per_atom": 11, "magnetic_order": "antiferromagnetic"}, "notes_on_the_results": {"notes": ["The remaining notes are on the crystal's structure and ground state.", "The electrons with a U may settle in several states, and this is the lowest that a search found in this cell."]}, "run_times": {"this_property": ["Our DFT code, r²SCAN+U single point with density of states (40 atoms, 120 k-points, 560-point k-mesh for the density of states, spin-polarised): 13 min on 16 vCPUs (Intel Xeon)."]}}